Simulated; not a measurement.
{"formula": "KNdSiS4", "space_group": "P2_1", "property": "orbital make-up of the electronic states", "method": {"name": "r²SCAN+rVV10, with Löwdin's projections of the states", "program": "our DFT code", "known_error": "In our tests on 61 crystals, our DFT code and VASP agreed within 0.05 eV on a centre and 1 point on a share nine times in ten, but another choice of orbitals often changes a share by 10 to 60% of itself, and typically moves a centre by 0.1 eV, or by 0.3 for an early metal's d and 0.7 for a metal's p."}, "notes": ["Our DFT code projects the states on free atoms' orbitals, made orthogonal by Löwdin's method, and our own script averages over energy, so counts and shares are approximate.", "A shell's centre is the mean energy of the middle 80% of its filled states, over all its element's atoms, and its marks are the means around their 10% and 90% points. Its count includes its share of the bonds, so a formally empty shell has one too.", "Energies are from the valence-band top, and states are counted down to −17 eV. A shell may have gaps between its marks, so its centre is a mean and needn't be a level. Weight in a distant band can pull a mark far out, and the centre too.", "The shares of the highest filled and the lowest empty state are means over any states that are degenerate with them. Those within 0.3 eV can differ, since a flatter band nearby can outweigh that state.", "The rest of the states lies in shells that aren't named, such as most elements' outer s, or in no orbital, as between the atoms. Most metals' empty p shells aren't projected on, so their neighbours' counts and shares take in part of that weight.", "The d shell of Nd is wide enough to take in part of the neighbours' states, so its weight in the filled states can be too high.", "The remaining notes are on the crystal's structure and ground state.", "Nd is calculated as trivalent, with its 4f electrons held in the core, so their moment and levels are left out. Its PAW file is pslibrary's, regenerated with an added f projector that was set by agreement with VASP.", "The gap in r²SCAN+rVV10 is usually too narrow, but the 4f levels that are left out, above all Pr's and Tb's, can really lie inside a wide gap, and make the real one narrower still."], "values": {"filled_shells": {"K 3p": {"electrons_per_atom": 6.0, "centre_eV": -12.67, "lower_mark_eV": -12.8, "upper_mark_eV": -12.4}, "Nd 5d": {"electrons_per_atom": 1.7, "centre_eV": null, "lower_mark_eV": null, "upper_mark_eV": -0.7}, "Si 3p": {"electrons_per_atom": 2.2, "centre_eV": null, "lower_mark_eV": null, "upper_mark_eV": -2.9}, "S 3p": {"electrons_per_atom": 4.8, "centre_eV": -1.78, "lower_mark_eV": -4.3, "upper_mark_eV": -0.4}}, "shares_within_0.3_eV_of_the_valence_band_top_percent": {"S 3p": 95, "Nd 5d": 2, "the rest": 3}, "shares_within_0.3_eV_of_the_conduction_band_bottom_percent": {"Nd 5d": 72, "S 3p": 10, "Si 3p": 2, "the rest": 15}, "shares_of_the_highest_filled_state_percent": {"S 3p": 94, "Nd 5d": 3, "the rest": 3}, "shares_of_the_lowest_empty_state_percent": {"Nd 5d": 72, "S 3p": 10, "Si 3p": 2, "the rest": 16}}, "structure": {"cell": {"a": 6.491, "b": 6.612, "c": 8.554, "beta": 107.76}, "sites": [["K", "2a", 0.2244, 0, 0.433], ["Nd", "2a", 0.2708, 0.0147, 0.9488], ["Si", "2a", 0.2849, 0.487, 0.1857], ["S", "2a", 0.0904, 0.4865, 0.3411], ["S", "2a", 0.0971, 0.4497, 0.9353], ["S", "2a", 0.4817, 0.7502, 0.2187], ["S", "2a", 0.4829, 0.75, 0.7674]], "relaxed_in": "r²SCAN+rVV10", "starting_structure": "a calculated one from the Open Quantum Materials Database"}, "ground_state": {"method": "r²SCAN+rVV10", "program": "our DFT code", "energy_above_hull_meV_per_atom": 0, "magnetic_order_without_4f_moments": "none"}, "notes_on_the_results": {"notes": ["Part of Nd 5d lies far down, among the s bands, which pull its lower mark down to −11.0 eV, and can pull its centre too, which comes out at −2.89 eV, so neither is given as a value.", "Part of Si 3p lies far down, among the s bands, which pull its lower mark down to −11.9 eV, and can pull its centre too, which comes out at −6.40 eV, so neither is given as a value.", "The highest energy at which K 3p holds most of the states is −12.53 eV, and the next band begins 0.50 eV above that."]}, "run_times": {"this_property": ["Our DFT code, r²SCAN+rVV10 single point with density of states (14 atoms, 48 k-points, 567-point k-mesh for the density of states): 55 s on 16 vCPUs (AMD EPYC)."]}}